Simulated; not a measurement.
{"guest": "Cl", "face": "Rh(100)", "about": "Cl in place of Rh, from the face inwards. That bears on whether it gathers at the face of a growing film of Rh, or is buried in it.", "method": "Plane-wave PAW DFT in VASP 6.6.1, with its usual datasets at 450 eV. rev-vdW-DF2 made the structures, from the proposals of the learned potential PET-MAD. RPBE, BEEF-vdW and r²SCAN+rVV10 are single points on those, with all lengths scaled to each one's own lattice. The face is an ideal one, in a small cell with no other defect, and energies are electronic unless they say otherwise. The slab is Rh48, 9.4 Å thick with its lowest 16 atoms held, in a cell of 0.58 nm² by 23 Å. Its k-mesh is 3×3 for structures and 5×5 for energies, which are extrapolated from a Gaussian smearing of 0.2 eV, and have a dipole correction. The slab's runs have no spin, and each state was tested for a magnet from one start in rev-vdW-DF2. Against rev-vdW-DF2's, lengths are +1.2% in RPBE, +1.2% in BEEF-vdW, -0.3% in r²SCAN+rVV10. The guest is counted from HCl less ½ H2, in the gas, and the atom that it replaces from solid Rh.", "search": "One Rh atom was replaced in each of 3 of its planes. At each site, PET-MAD relaxed 32 starts up to 1.5 Å off the site, and DFT the lowest one or two that stayed within 2.4 Å of it and left the other atoms on theirs. Any structure in which whole planes of the film had slid was set aside, even if lower, since these values are for the unfaulted film. The guest may be lower between the atoms, on top of the face, or where a neighbour has filled the site, none of which is sought here, and nor is any barrier.", "known_errors": ["Our check against measurements, mostly quoted ones, had only lone atoms in pure metals, with no halogen and only two on a lattice site. It added the interstitials' zero-point energies. For the deepest H's energy against the enthalpy of solution in the bulk, in 14 cases (H), rev-vdW-DF2 was off by a mean 0.11 eV (24% of their mean size), and by 21% in the changes between them, which met our mark. The first figure is 42% in RPBE, 52% in BEEF-vdW and 23% in r²SCAN+rVV10. For the face's state against the deepest, beside the enthalpy of segregation, in 15 cases (C, S, Si and H), rev-vdW-DF2 was off by a mean 0.29 eV (23% of their mean size), and by 56% in the changes between them, which missed our mark. The first figure is 25% in RPBE, 25% in BEEF-vdW and 30% in r²SCAN+rVV10. Those on a lattice site were off by 0.70 eV (50%) and 0.75 eV (79%), against measurements that we had marked beforehand as weak.", "In random samples, the differences between a case's states and tops moved by a mean 0.01 eV (1% of their mean size) and at most 0.10 eV, in 174 cases, with two more k-points each way in rev-vdW-DF2. Lone atoms' formation energies then moved by a mean 0.01 eV (1% of their mean size) and at most 0.14 eV, in 171 cases. The Bader charges' grid wasn't tested.", "Our DFT code, a second code with its own datasets, differed on the energies between states and tops by a mean 0.02 eV (1% of their mean size) and at most 0.14 eV, in 122 cases, and in r²SCAN+rVV10 by a mean 0.02 eV (1% of their mean size) and at most 0.15 eV, in 122 cases. It didn't repeat the formation energies.", "On lattice sites, a larger slab moved those differences in rev-vdW-DF2 by a mean 0.11 eV (13% of their mean size) and at most 0.53 eV, in 18 cases, and the formation energies by a mean 0.09 eV (5% of their mean size) and at most 0.59 eV, in 20 cases.", "Between the atoms, a larger slab moved those differences in rev-vdW-DF2 by a mean 0.08 eV (4% of their mean size) and at most 0.37 eV, in 9 cases, and the formation energies by a mean 0.05 eV (4% of their mean size) and at most 0.20 eV, in 9 cases.", "With three times the starts, on the same potential, 1 of 119 states and 1 of 15 tops were new or over 0.05 eV lower."], "sites": [{"site_under_the_outermost_atoms_Å": 0.0, "outcome": "No minimum was found with the guest on that site. DFT's starts ended 2 with the guest over 2.4 Å from the site."}, {"site_under_the_outermost_atoms_Å": 1.8, "the_guest_lies": "in the site", "formation_energy_eV": {"rev-vdW-DF2": 3.55, "RPBE": 4.08, "BEEF-vdW": 3.63, "r²SCAN+rVV10": 3.71, "range": "0.53 eV, 14% of their mean size", "signs": "agree"}, "energy_over_that_at_3.7_Å_eV": {"rev-vdW-DF2": 0.18, "RPBE": 0.18, "BEEF-vdW": 0.16, "r²SCAN+rVV10": 0.15, "range": "0.03 eV, 18% of their mean size", "signs": "agree"}, "in_rev-vdW-DF2": {"move_off_the_site_Å": 0.56, "height_over_the_clean_face's_outermost_atoms_Å": -2.39, "nearest_neighbours_Å": {"Rh": [2.38, 2.38, 2.38, 2.39, 2.8, 2.8, 2.8, 2.8]}, "bader_charge_e": -0.31, "largest_move_of_a_film_atom_Å": 0.07, "it_and_its_neighbours_Å": "Cl 0.00 0.00 -2.39; Rh 0.00 1.96 -3.74; Rh 1.96 0.00 -3.74; Rh -1.96 0.00 -3.74; Rh 0.00 -1.96 -3.74; Rh 1.93 1.93 -1.76; Rh -1.93 1.93 -1.76; Rh 1.93 -1.93 -1.76; Rh -1.93 -1.93 -1.76"}}, {"site_under_the_outermost_atoms_Å": 3.7, "the_guest_lies": "in the site", "formation_energy_eV": {"rev-vdW-DF2": 3.37, "RPBE": 3.89, "BEEF-vdW": 3.47, "r²SCAN+rVV10": 3.56, "range": "0.52 eV, 15% of their mean size", "signs": "agree"}, "in_rev-vdW-DF2": {"move_off_the_site_Å": 0.45, "height_over_the_clean_face's_outermost_atoms_Å": -3.28, "nearest_neighbours_Å": {"Rh": [2.46, 2.46, 2.47, 2.48, 2.77, 2.79, 2.79, 2.8]}, "bader_charge_e": -0.35, "largest_move_of_a_film_atom_Å": 0.08, "it_and_its_neighbours_Å": "Cl 0.00 0.00 -3.28; Rh -0.01 1.94 -1.76; Rh 1.94 -0.01 -1.76; Rh -1.96 -0.01 -1.76; Rh -0.01 -1.96 -1.76; Rh 1.94 1.93 -3.74; Rh -1.95 1.93 -3.74; Rh 1.94 -1.96 -3.74; Rh -1.95 -1.96 -3.74"}}], "doubts": ["Some of these results are doubtful; see the notes after them."], "notes_on_the_results": {"doubts": ["The state at 1.8 Å isn't the lowest that was found. A structure with the guest over 2.4 Å from the site lies 3.37 eV lower, in rev-vdW-DF2 on the structures' mesh, and such structures weren't sought for themselves."]}, "run_times": ["rev-vdW-DF2 single points on a crystal at several volumes in VASP (1 atoms): 361 s on 16 vCPUs (AMD EPYC).", "RPBE single points on a crystal at several volumes in VASP (1 atoms): 28 s on 16 vCPUs (Intel Xeon).", "BEEF-vdW single points on a crystal at several volumes in VASP (1 atoms): 242 s on 16 vCPUs (Intel Xeon).", "r²SCAN+rVV10 single points on a crystal at several volumes in VASP (1 atoms): 82 s on 16 vCPUs (AMD EPYC).", "a search with the learned potential PET-MAD, 4 runs (48 atoms): 43 to 114 s each on 16 vCPUs (AMD EPYC, Intel Xeon).", "rev-vdW-DF2 relaxation of a slab in VASP, with the learned potential PET-MAD choosing the steps, 7 runs (48 atoms): 665 to 2,148 s each on 16 vCPUs (AMD EPYC, Intel Xeon).", "rev-vdW-DF2 single point on a slab in VASP, with Bader's charges by critic2, 3 runs (48 atoms): 1,003 to 1,262 s each on 16 vCPUs (AMD EPYC, Intel Xeon).", "RPBE, BEEF-vdW and r²SCAN+rVV10 single points on a slab in VASP, 3 runs (48 atoms): 2,781 to 4,822 s each on 16 vCPUs (AMD EPYC).", "rev-vdW-DF2 test for spin in VASP, 3 runs (48 atoms): 1,123 to 4,755 s each on 16 vCPUs (AMD EPYC, Intel Xeon).", "rev-vdW-DF2 relaxation of a molecule, and its single points in four functionals, in VASP, 2 runs (2 atoms): 132 to 182 s each on 16 vCPUs (AMD EPYC)."]}